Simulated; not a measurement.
{"formula": "Sr2RhPt3Ga4", "space_group": "P-4m2", "property": "orbital make-up of the electronic states", "method": {"name": "r²SCAN, with Löwdin's projections of the states", "program": "our DFT code", "known_error": "In our tests on 61 crystals, our DFT code and VASP agreed within 0.05 eV on a centre and 1 point on a share nine times in ten, but another choice of orbitals often changes a share by 10 to 60% of itself, and typically moves a centre by 0.1 eV, or by 0.3 for an early metal's d and 0.7 for a metal's p."}, "notes": ["Our DFT code projects the states on free atoms' orbitals, made orthogonal by Löwdin's method, and our own script averages over energy, so counts and shares are approximate.", "A shell's centre is the mean energy of the middle 80% of its filled states, over all its element's atoms, and its marks are the means around their 10% and 90% points. Its count includes its share of the bonds, so a formally empty shell has one too.", "Energies are from the Fermi level, and states are counted down to −12 eV, or −17 for Ga 4s and Ga 4p. A shell may have gaps between its marks, so its centre is a mean and needn't be a level. Weight in a distant band can pull a mark far out, and the centre too.", "Densities of states are of both spins, and are converged to about 5%, except beside narrow peaks and in dips. Those at the Fermi level are averaged over about 0.1 eV, so beside a steep edge they take in its tail.", "The rest of the states lies in shells that aren't named, such as most elements' outer s, or in no orbital, as between the atoms. Most metals' empty p shells aren't projected on, so their neighbours' counts and shares take in part of that weight.", "The empty d shell of Sr is projected on for the shares, and not for the counts.", "The d shell of Sr is wide enough to take in part of the neighbours' states, so its weight at the Fermi level can be too high.", "These states are calculated without spin–orbit coupling, which would split Pt 5d."], "structure": {"cell": {"a": 4.333, "c": 10.361}, "sites": [["Sr", "2g", 0, 0.5, 0.2454], ["Rh", "1a", 0, 0, 0], ["Pt", "1b", 0.5, 0.5, 0], ["Pt", "2g", 0, 0.5, 0.6307], ["Ga", "1c", 0.5, 0.5, 0.5], ["Ga", "1d", 0, 0, 0.5], ["Ga", "2g", 0, 0.5, 0.8768]], "relaxed_in": "r²SCAN", "starting_structure": "a calculated one from the Alexandria database"}, "values": {"filled_shells": {"Rh 4d": {"electrons_per_atom": 8.5, "centre_eV": -2.35, "lower_mark_eV": -4.3, "upper_mark_eV": -1.3}, "Pt 5d": {"electrons_per_atom": 9.1, "centre_eV": -3.62, "lower_mark_eV": -5.1, "upper_mark_eV": -2.2}, "Ga 4s": {"electrons_per_atom": 1.3, "centre_eV": -6.71, "lower_mark_eV": -8.9, "upper_mark_eV": -1.6}, "Ga 4p": {"electrons_per_atom": 2.2, "centre_eV": -3.29, "lower_mark_eV": -6.4, "upper_mark_eV": -0.5}}, "states_at_the_fermi_level_per_eV_per_atom": 0.38, "mean_states_per_eV_per_atom_in_ranges_from_the_fermi_level": {"−1.5 to 0 eV": 0.36, "−0.3 to 0 eV": 0.37, "0 to 0.3 eV": 0.37, "0 to 1.5 eV": 0.45}, "shares_at_the_fermi_level_percent": {"Ga 4p": 43, "Sr 4d": 17, "Pt 5d": 16, "Rh 4d": 7, "Ga 4s": 7, "the rest": 9}, "states_at_the_fermi_level_per_eV_per_atom_of_its_element": {"Sr 4d": 0.32, "Rh 4d": 0.28, "Pt 5d": 0.21, "Ga 4s": 0.068, "Ga 4p": 0.41}}, "ground_state": {"method": "r²SCAN", "program": "our DFT code", "energy_above_hull_meV_per_atom": 0, "magnetic_order": "none"}, "notes_on_the_results": {"notes": ["Within 1.5 eV of the Fermi level the density of states, per eV and atom and averaged over about 0.1 eV, is highest (0.62) at +0.45 eV. Within 1.5 eV of the Fermi level it is lowest (0.34) at −1.15 eV."]}, "run_times": {"this_property": ["Our DFT code, r²SCAN single point with density of states, 2 runs (10 atoms, 256 k-points, 1,575-point k-mesh for the density of states): 35 to 36 s each on 16 vCPUs (AMD EPYC).", "Of these, the runs added for the analysis of the shells (methods run: r²SCAN) used 9.6 vCPU-minutes.", "Of these, the runs added for the analysis of the Fermi level (methods run: r²SCAN) used 9.3 vCPU-minutes.", "A calculation may also rest on runs that weren't added for it."]}}